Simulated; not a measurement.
{"formula": "HfPd2Si2", "space_group": "I4/mmm", "property": "optical response and colour of a metal", "method": {"name": "r²SCAN", "program": "dft", "known_error": "In our tests on 21 metals, its reflectance near 633 nm missed the measured one by 4 percentage points in the median, but by 19 to 28 in copper, TiN and AuAl₂, and in an earlier test by 38 in VN."}, "notes": ["The spectrum is that of independent particles, without local fields or spin–orbit coupling. The free electrons' damping isn't calculated, but taken as 0.1 eV. The transitions between bands are smeared by 0.1 eV, and their lifetimes, which would smooth peaks and dips, are left out.", "A reflectance is a flat surface's at normal incidence, and the colour is that of its mirror reflection in daylight. They and ε are means over polarisations. The film is free-standing and has that mean ε, and the sunlight is AM1.5G. The sphere is far smaller than the wavelength, and a value for a range is a mean over photon energy.", "The lowest plasmon is taken as the first energy at which ε₁ rises through zero with an ε₂ under 2, or under 5 if that zero is sharp. The strongest peak of energy loss can lie far higher. Over 8 eV ε₁ often grazes zero, so the plasmon can be many eV wide, and another zero could have counted. Its energy hasn't been tested against measurement."], "values": {"unscreened_plasma_energy_of_free_electrons_eV": 5.62, "least_unscreened_plasma_energy_over_polarisations_eV": 4.83, "polarisation_of_plasmon_and_onset": "along c", "lowest_plasmon_eV": 17.16, "interband_onset_eV": null, "reflectance_percent": {"450 nm": 41, "550 nm": 50, "633 nm": 49, "650 nm": 49}, "permittivity_at_633_nm": {"ε1": 2.5, "ε2": 16}, "interband_ε2": {"0.5 eV": 46, "0.75 eV": 20, "1 eV": 16, "1.25 eV": 12, "1.5 eV": 13, "2 eV": 16, "3 eV": 13, "5 eV": 10}, "colour_CIELAB": {"L*": 75, "a*": -2, "b*": 7, "C*": 7}, "sunlight_absorbed_by_an_opaque_piece_percent": 43, "daylight_through_a_10_nm_film_percent": 29, "width_of_hyperbolic_range_eV": 0.0, "absorption_of_a_small_sphere_in_water_um2_per_um3": {"400 to 700 nm": 18, "700 to 1350 nm": 7.3}, "mean_interband_ε2_from_800_to_2500_nm": 18}, "structure": {"cell": {"a": 3.911, "c": 10.204}, "sites": [["Hf", "2a", 0, 0, 0], ["Pd", "4d", 0, 0.5, 0.25], ["Si", "4e", 0, 0, 0.3894]], "relaxed_in": "r²SCAN", "starting_structure": "a calculated one from the Alexandria database"}, "ground_state": {"method": "r²SCAN", "program": "dft", "energy_above_hull_meV_per_atom": 81, "magnetic_order": "none"}, "notes_on_the_results": {"notes": ["The free electrons' plasma energy is 5.62 eV (4.8 across c and 6.9 along c). The plasmon is given for light polarised along c, where the crystal conducts best. That polarisation's ε₁ first rises through zero at 2.68 eV, but with an ε₂ of 7.8 that is too damped to count as a plasmon. The lowest zero that is sharp, or has little loss, is the plasmon at 17.16 eV.", "Up to 8 eV, the mean ε₂ of the transitions between bands has local peaks of 16 at 2.1 eV and 10 at 5.1 eV. For light polarised along c, the ε₂ of the transitions between bands is already over 1 at 0.3 eV, the lowest energy that is looked at, so no onset is given. A clear window, in which it stays under 1 just above the plasmon, is looked for only where the plasmon lies under 5 eV.", "At 633 nm, by axis, ε is 4.9 + 18i across c and −2.3 + 11i along c.", "The absorption of a small sphere of it in water has no strong, clear peak between 0.5 and 5 eV, but rises to 40 μm² per μm³ by 5 eV. The sphere's plasmon needs ε₁ near −3.5 and a small ε₂.", "From 1.31 eV to 2.67 eV, ε₁ is negative for one polarisation and positive for another, and that is the widest of several such stretches. But to count as hyperbolic it has to be larger in size than ε₂ in both, and no such range is 0.05 eV wide. Within that stretch it comes nearest at 1.56 eV, where ε is 5.3 + 17i across c and −10 + 9.0i along c."]}, "run_times": {"this_property": ["r²SCAN single point with independent-particle optics (5 atoms, 864 k-points, 76 bands, k·p interpolation between the k-points): 75 s on 4 vCPUs (Intel Xeon)."]}}